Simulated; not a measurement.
{"formula": "Ba3MnSb2O9", "space_group": "C2/c", "property": "surface energy and band edges", "of": {"face": "(0 0 1)", "termination": "half a plane of Mn, with O at 1.14 Å beneath it as cut"}, "method": {"name": "r²SCAN+U (U = 1.7 eV on Mn) on a slab, with HSE06 for the band edges that are marked so", "program": "dft", "known_error": "Magnets with a gap are untested, and on ten faces of other crystals ionisation energies were on average 0.8 eV too low in r²SCAN and 0.4 eV off in HSE06, and up to 1.7 and 1.1 too low. No slab in those tests had a U."}, "notes": ["The slab was started in the crystal's magnetic order, and no other was tried at the face.", "The band edges are the crystal's own, and leave out the face's states in the gap.", "The moments are sizes, for each element's outermost atoms, however deep those lie. Each is within a sphere whose radius is about 0.4 of its atom's shortest bond, so a change in that bond at the face changes the value by that alone.", "The cut leaves half of one plane on each side, and a face that ends in a whole plane can have very different values.", "The cut breaks 19.8 Ba–O (2.90 to 3.18 Å) and 9.9 Mn–O (2.15 to 2.16 Å) bonds per nm², for the two new faces together.", "With a U, the d or f electrons at a face may have several states, and no other was sought.", "The slab is bare and stoichiometric. A learned potential (PET-OMat) chose its cut and starting positions, from which r²SCAN+U relaxed it, with its middle held. A reconstruction may have been missed.", "The values leave out spin–orbit coupling.", "The remaining notes are on the crystal's structure and ground state.", "In our tests on oxides of divalent Mn or Ni, the gap in r²SCAN with a U was mostly too narrow, by up to 1.8 eV.", "r²SCAN+U can choose the wrong magnetic order, or give one to a crystal that really has none."], "caution": "The crystal's structure or ground state is in some doubt; see the notes after the results.", "structure": {"cell": {"a": 5.917, "b": 10.242, "c": 14.63, "beta": 90.76}, "sites": [["Ba", "4e", 0, 0.0014, 0.25], ["Ba", "8f", 0.0052, 0.333, 0.5889], ["Mn", "4a", 0, 0, 0], ["Sb", "8f", 0.0087, 0.3337, 0.1526], ["O", "4e", 0, 0.4813, 0.25], ["O", "8f", 0.0188, 0.171, 0.0858], ["O", "8f", 0.2245, 0.4144, 0.4219], ["O", "8f", 0.2209, 0.2602, 0.2555], ["O", "8f", 0.2382, 0.0855, 0.9076]], "relaxed_in": "r²SCAN+U (U = 1.7 eV on Mn)", "starting_structure": "a calculated one from the Materials Project", "slab": {"atoms": 120, "thickness_A": 29.3, "surface_cell": {"a": 5.92, "b": 10.24, "gamma": 90.0}}}, "values": {"surface_energy_J_per_m2": 1.01, "ionisation_energy_eV": 3.8, "electron_affinity_eV": 1.54, "ionisation_energy_hse06_eV": 4.29, "electron_affinity_hse06_eV": 1.23, "gap_at_face_eV": 1.62, "empty_surface_states_below_conduction_bottom_eV": 0.65, "tensile_surface_stress_averaged_over_directions_N_per_m": -1.0, "outer_atoms_move_out_from_slab_middle_A": {"Mn": -0.51}, "moment_within_spheres_of_topmost_atoms_μB": {"Mn": 3.81}, "their_moment_within_spheres_in_the_crystal_μB": {"Mn": 4.21}}, "ground_state": {"method": "r²SCAN+U", "program": "dft", "energy_above_hull_meV_per_atom": 0, "magnetic_order": "antiferromagnetic"}, "notes_on_the_results": {"notes": ["The remaining notes are on the crystal's structure and ground state.", "A non-collinear magnetic order, of which none was calculated, is likely to be lower."]}, "run_times": {"this_property": ["The learned potential PET-OMat, first guess at the structure, which DFT may not use (60 atoms): 11 s on 4 vCPUs (AMD EPYC).", "The learned potential PET-OMat, screening and relaxations of candidate slabs, 7 runs: from 10 s (at most 96 atoms) to 24 min (at most 200 atoms, 12 faces) on 16 vCPUs (AMD EPYC), summing to 45 min.", "r²SCAN+U relaxation in a fixed cell, 4 runs (spin-polarised, cell with vacuum): from 97 s (60 atoms, 6 k-points, 6 steps) to 9.5 min (180 atoms, 3 k-points, 9 steps) on 16 vCPUs (AMD EPYC), summing to 25 min.", "r²SCAN+U relaxation in a fixed cell, 2 runs (4 k-points, spin-polarised, cell with vacuum): 8.8 min (240 atoms, 6 steps) and 16 min (300 atoms, 7 steps) on 32 vCPUs (AMD EPYC).", "r²SCAN+U single point, 11 runs (spin-polarised): from 27 s (60 atoms, 20 k-points) to 8.3 min (240 atoms, 4 k-points, cell with vacuum) on 16 vCPUs (AMD EPYC), summing to 32 min.", "r²SCAN+U single point (300 atoms, 5 k-points, spin-polarised, cell with vacuum): 13 min on 32 vCPUs (AMD EPYC).", "r²SCAN+U single point with band energies (300 atoms, 5 k-points, bands at 14 k-points, spin-polarised, cell with vacuum): 34 min on 32 vCPUs (AMD EPYC).", "r²SCAN+U single point with band energies, 3 runs (spin-polarised): from 17 s (60 atoms, 8 k-points, bands at 1 k-point) to 36 min (240 atoms, 4 k-points, bands at 14 k-points, cell with vacuum) on 16 vCPUs (AMD EPYC), summing to 46 min.", "HSE06 single point with band energies (60 atoms, 6 k-points, bands at 1 k-point, spin-polarised): 52 s on 32 vCPUs (AMD EPYC).", "HSE06 single point, out of memory (180 atoms, 3 k-points, spin-polarised, cell with vacuum): 41 s on 16 vCPUs (AMD EPYC).", "HSE06 single point, 2 runs (spin-polarised, cell with vacuum): 6.0 min (60 atoms, 6 k-points) and 19 min (180 atoms, 2 k-points) on 16 vCPUs (AMD EPYC).", "Together these used 85 vCPU-hours.", "These runs were for 3 cuts of its faces together."]}}